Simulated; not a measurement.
{"formula": "CsCoRhSe3", "space_group": "P2_1/m", "property": "effective masses", "method": {"name": "r²SCAN+rVV10 without spin–orbit coupling or phonons, as the bare bands' conductivity masses, averaged over each edge's carriers at 300 K", "program": "The DFT code and BoltzTraP2 26.3.1"}, "notes": ["A carrier's mass is the harmonic mean over directions.", "The distance to the next band is the least at one k-point, among the states within 0.1 eV of the edge.", "The masses are averaged over magnetic domains.", "The moments are held in their order, which a real crystal may have lost at 300 K. Another order, even of nearly the same energy, can halve or double a heavy mass.", "Values are capped at 50 mₑ. A heavier mass is only rough, and the interpolation's noise can make it far too light.", "The remaining notes are on the crystal's structure and ground state.", "r²SCAN's large moments can open a gap in a chalcogenide or pnictide of Fe, Co or Ni that is really a metal, as FeSe is, though a real gap may also be over twice as wide.", "r²SCAN+rVV10 can choose the wrong magnetic order, or give one to a crystal that really has none."], "caution": "Some of these results are doubtful; see the notes after them.", "structure": {"cell": {"a": 8.839, "b": 3.797, "c": 9.817, "beta": 115.37}, "sites": [["Cs", "2e", 0.017, 0.25, 0.2633], ["Co", "2e", 0.5186, 0.25, 0.6016], ["Rh", "2e", 0.4773, 0.25, 0.1526], ["Se", "2e", 0.3542, 0.25, 0.8749], ["Se", "2e", 0.6643, 0.25, 0.4384], ["Se", "2e", 0.7208, 0.25, 0.854]], "relaxed_in": "r²SCAN+rVV10", "starting_structure": "a calculated one from the Alexandria database"}, "values": {"electron_mass_mₑ": 4.1, "electron_masses_by_direction_mₑ": {"along c": 1.6, "along b": 12, "normal to the bc plane": "over 50"}, "electron_density_of_states_mass_mₑ": 5.7, "effective_density_of_conduction_states_at_300_K_per_cm3": 3.4e+20, "distance_to_the_next_conduction_band_of_its_spin_eV": 0.04, "hole_mass_mₑ": 3.1, "hole_masses_by_direction_mₑ": {"at 12° from c": 1.5, "along b": 5.9, "at 12° from the normal to the bc plane": 7.0}, "hole_density_of_states_mass_mₑ": 4.1, "effective_density_of_valence_states_at_300_K_per_cm3": 2e+20, "distance_to_the_next_valence_band_of_its_spin_eV": 0.12}, "ground_state": {"method": "r²SCAN+rVV10", "program": "dft", "energy_above_hull_meV_per_atom": 12, "magnetic_order": "antiferromagnetic"}, "notes_on_the_results": {"notes": ["Electrons: 1.60 mₑ along c, 11.8 along b and 58 normal to the bc plane, with a harmonic mean of 4.12. Their density-of-states mass, with all bands and valleys, is 5.70 mₑ. At the edge's own wavevector, the next band of its spin lies 0.27 eV higher. Among the states within 0.1 eV of the edge, that vertical distance falls to about 0.04 eV.", "The gap of these bands, 0.65 eV, is well under HSE06's, 1.77, but HSE06 can overstate the gaps of such compounds, so either may be the nearer.", "The magnetic cell is twice as large as the crystal's primitive cell. That folds the bands, so the next band can be the same one, brought from another wavevector.", "The remaining notes are on the crystal's structure and ground state.", "In its magnetic order, a distortion strains the crystal by up to 0.8% and shifts atoms by up to 0.08 Å, which is averaged out in the structure that is given."], "on_the_method": {"known_error": "We have no test on magnets or on bands as narrow as its electrons' and holes', whose masses depend strongly on the functional, and whose real carriers often hop as small polarons."}}, "run_times": {"this_property": ["r²SCAN+rVV10 single point with band energies, 5 runs (24 atoms, 72 k-points, spin-polarised): from 81 s (bands at 264 k-points) to 5.2 min (bands at 320 k-points) on 16 vCPUs, summing to 12 min.", "BoltzTraP2, band interpolation and Boltzmann transport (24 atoms, 18 bands, 567 irreducible k-points): 7 s on 4 vCPUs (AMD EPYC).", "Together these used 3.3 vCPU-hours."]}}